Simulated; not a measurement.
{"formula": "Rb2BaV3F12", "space_group": "C2/m", "property": "band gap", "method": {"name": "HSE06, without phonons or spin–orbit coupling", "program": "dft", "known_error": "In our tests HSE06 and r²SCAN disagreed on which magnets are half-metals, as on Co₂MnSi and Co₂FeSi, and we have no test of one spin's gap against measurement."}, "notes": ["HSE06 exaggerates a metal's splitting of the spins, and can make a half-metal of one that really has no such gap, or no moments.", "The calculation keeps the crystal's symmetry, so it could miss a gap that needs orbitals or charges to order, or atoms to pair.", "The remaining notes are on the crystal's structure and ground state.", "r²SCAN+U can choose the wrong magnetic order, or give one to a crystal that really has none.", "With a U, an order of the d orbitals can distort a crystal far more than it really does."], "caution": "The crystal's structure or ground state is in some doubt; see the notes after the results.", "structure": {"cell": {"a": 13.055, "b": 7.503, "c": 7.167, "beta": 123.06}, "sites": [["Rb", "4i", 0.3608, 0, 0.15], ["Ba", "2a", 0, 0, 0], ["V", "2c", 0, 0, 0.5], ["V", "4f", 0.25, 0.25, 0.5], ["F", "4i", 0.128, 0, 0.8013], ["F", "4i", 0.3042, 0, 0.5265], ["F", "8j", 0.0775, 0.183, 0.4188], ["F", "8j", 0.1796, 0.2351, 0.1764]], "relaxed_in": "r²SCAN+U (U = 1 eV on V)", "starting_structure": "a calculated one from the Alexandria database"}, "values": {"band_gap_eV": 0.0, "gap_of_one_spin_eV": 7.93, "sizes_of_the_largest_moments_within_atomic_spheres_μB": {"V": 1.9}}, "ground_state": {"method": "r²SCAN+U", "program": "dft", "energy_above_hull_meV_per_atom": 21, "band_gap_eV": 0.0, "magnetic_order": "ferromagnetic", "kind_of_order_is_decided_in_this_method": false}, "notes_on_the_results": {"notes": ["The bands touch, cross or nearly do, so any gap is under 0.05 eV.", "The band edges aren't followed once the gap has closed, so how far the bands overlap or have crossed is unknown.", "It is a half-metal in HSE06: the minority spin has a gap of 7.93 eV, with the Fermi level about 6.0 eV above the gap's lower edge.", "In r²SCAN+U it is a half-metal too.", "The remaining notes are on the crystal's structure and ground state.", "The crystal's relaxation moved far from the starting structure.", "The crystal's relaxation began in space group R-3m with 18 atoms in the primitive cell, and didn't keep that symmetry.", "The magnetic order is undecided, since the lowest states are too close to rank with confidence.", "The ground state's Fermi level lies about 0.3 eV above a gap of about 0.6 eV, with 1 electron between them for every 18 atoms, and about 0.3 eV below a gap of about 1.1 eV, with 2 holes between them for every 18 atoms.", "The crystal comes out as a metal with its U, which suits insulators: a U favours moments, and an order of charges or orbitals that would open a gap can be missed."]}, "run_times": {"this_property": ["HSE06 single point with band energies, 2 runs (18 atoms, 48 k-points, bands at 6 k-points, spin-polarised): 2.1 to 2.2 min each on 16 vCPUs.", "PBEsol+U single point, 2 runs (18 atoms, 2×2×2 k-mesh, spin-polarised): 9 to 14 s each on 4 vCPUs (Intel Xeon).", "PBEsol+U search for the lowest filling of the orbitals (18 atoms, 2×2×2 k-mesh, spin-polarised, light settings): 3.3 min on 4 vCPUs (Intel Xeon).", "Together these used 83 vCPU-minutes."]}}